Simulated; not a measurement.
{"formula": "Ba2CoIrGa6", "space_group": "R-3m", "property": "Bader charges", "method": {"name": "r²SCAN, with Bader's analysis of the density", "program": "our DFT code", "known_error": "In our tests on over 100 crystals, our DFT code's and VASP's mean charges of an element differed by 0.01 e in the median, and by about 0.3 e at most, in perchlorates, where our DFT code's match a calculation with all the electrons."}, "notes": ["A Bader charge is not an oxidation state: in a salt it's usually smaller, and in an alloy it also counts how the atoms share the space.", "Our own script averages the atoms' charges, and gives any maximum of the density on a bond between two like atoms of a non-metal or metalloid to those atoms.", "Electrons between the atoms, as in an electride, count as an atom's unless the density has a maximum there.", "The values leave out spin–orbit coupling.", "The remaining notes are on the crystal's structure and ground state.", "r²SCAN puts the magnetic metals Cr, Fe and Co too low in energy beside many of their compounds, so one that has been made can seem unstable, most of all where that element is among its competing phases."], "values": {"mean_charges_e": {"Ba": 1.13, "Co": -0.62, "Ir": -1.41, "Ga": -0.04}, "mean_basin_volumes_Å3": {"Ba": 26.6, "Co": 16.1, "Ir": 25.2, "Ga": 19.9}}, "structure": {"cell": {"a": 6.627, "c": 16.863}, "sites": [["Ba", "6c", 0, 0, 0.2782], ["Co", "3a", 0, 0, 0], ["Ir", "3b", 0, 0, 0.5], ["Ga", "18h", 0.1418, 0.8582, 0.1002]], "relaxed_in": "r²SCAN", "starting_structure": "a calculated one from the Alexandria database"}, "ground_state": {"method": "r²SCAN", "program": "our DFT code", "energy_above_hull_meV_per_atom": 25, "magnetic_order": "none"}, "run_times": {"this_property": ["Our DFT code, r²SCAN single point with Bader charges (10 atoms, 432 k-points): 46 s on 4 vCPUs (AMD EPYC)."]}}